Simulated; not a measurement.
{"formula": "HfP2S8", "space_group": "C2/m", "property": "effective masses", "method": {"name": "r²SCAN+rVV10 without spin–orbit coupling or phonons, as the bare bands' conductivity masses, averaged over each edge's carriers at 300 K", "program": "The DFT code and BoltzTraP2 26.3.1"}, "notes": ["A carrier's mass is the harmonic mean over directions.", "The distance to the next band is the least at one k-point, among the states within 0.1 eV of the edge.", "Coordinates of k are in the reciprocal axes of the conventional cell."], "caution": "Some of these results are doubtful; see the notes after them.", "structure": {"cell": {"a": 9.257, "b": 10.051, "c": 5.706, "beta": 94.97}, "sites": [["Hf", "2a", 0, 0, 0], ["P", "4i", 0.2213, 0, 0.436], ["S", "4i", 0.2383, 0, 0.7901], ["S", "4i", 0.439, 0, 0.3355], ["S", "8j", 0.1253, 0.1649, 0.2822]], "relaxed_in": "r²SCAN+rVV10", "starting_structure": "a calculated one from the Alexandria database"}, "values": {"electron_mass_mₑ": 0.92, "electron_masses_by_direction_mₑ": {"at 11° from [101]": 0.42, "at 16° from [10−1]": 1.5, "along b": 4.9}, "electron_mass_within_layers_mₑ": 0.65, "electron_density_of_states_mass_mₑ": 1.4, "effective_density_of_conduction_states_at_300_K_per_cm3": 4.2e+19, "conduction_bottom_at": "zone-boundary point k = (0, 1, 0.5)", "distance_to_the_next_conduction_band_eV": 0.88, "hole_mass_mₑ": 1.4, "hole_masses_by_direction_mₑ": {"at 7° from the normal to the bc plane": 0.71, "along b": 1.5, "at 7° from c": 12}, "hole_mass_within_layers_mₑ": 1.4, "hole_density_of_states_mass_mₑ": 2.1, "effective_density_of_valence_states_at_300_K_per_cm3": 7.6e+19, "valence_top_at": "zone-boundary point k = (0, 0, 0.5)", "distance_to_the_next_valence_band_eV": 0.39}, "ground_state": {"method": "r²SCAN+rVV10", "program": "dft", "energy_above_hull_meV_per_atom": 89, "magnetic_order": "none"}, "notes_on_the_results": {"notes": ["The gap of these bands, 1.01 eV, is well under HSE06's with spin–orbit coupling, 1.73, so their edges may be other states than the real ones, or have other shapes.", "The remaining notes are on the crystal's structure and ground state.", "Another structure of this formula, one built by analogy with a form of NbP₂S₈, in space group P-4n2, lies 86 meV per atom below the crystal.", "At its size, the gap in r²SCAN+rVV10 is typically 20 to 40% too narrow, by our tests, and can be under half the real one."], "on_the_method": {"known_error": "These bands' gap is far from HSE06's, which our tests don't cover, and a light band's mass can then be off by a factor of two or more."}}, "run_times": {"this_property": ["r²SCAN+rVV10 single point with band energies, 5 runs (11 atoms, 36 k-points): from 7 s (bands at 67 k-points) to 15 s (bands at 320 k-points) on 16 vCPUs (AMD EPYC), summing to 55 s.", "BoltzTraP2, band interpolation and Boltzmann transport (11 atoms, 3 bands, 587 irreducible k-points): 5 s on 4 vCPUs (Intel Xeon).", "Together these used 15 vCPU-minutes."]}}